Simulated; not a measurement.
{"formula": "Zn2VO(C12H8N2)(PO4)2", "space_group": "P-1", "property": "a calculation that gave no result", "of": {"calculation": "the peeling of one layer"}, "method": {"name": "the peeling of one layer, for the crystal as relaxed in r²SCAN+rVV10", "program": "The DFT code for the ground state"}, "notes": ["The remaining notes are on the crystal's structure and ground state.", "Without a U, the gap in r²SCAN+rVV10 of a compound with moments on an open d shell can be several times too narrow.", "r²SCAN+rVV10 can choose the wrong magnetic order, or give one to a crystal that really has none."], "caution": "Some of these results are doubtful; see the notes after them.", "structure": {"cell": {"a": 7.882, "b": 9.039, "c": 11.683, "alpha": 82.07, "beta": 72.02, "gamma": 75.22}, "sites": [["N", "2i", 0.0786, 0.2731, 0.3408], ["N", "2i", 0.1328, 0.4566, 0.7087], ["H", "2i", 0.0295, 0.099, 0.6682], ["H", "2i", 0.1928, 0.2775, 0.8293], ["H", "2i", 0.2392, 0.6808, 0.2598], ["H", "2i", 0.2801, 0.9783, 0.4966], ["H", "2i", 0.2994, 0.0935, 0.2869], ["H", "2i", 0.4424, 0.4395, 0.3067], ["H", "2i", 0.4573, 0.1321, 0.6789], ["H", "2i", 0.4706, 0.7644, 0.5386], ["Zn", "2i", 0.0651, 0.3809, 0.1761], ["Zn", "2i", 0.4773, 0.2469, 0.9663], ["V", "2i", 0.2221, 0.8647, 0.8462], ["C", "2i", 0.0439, 0.1487, 0.5766], ["C", "2i", 0.0542, 0.6562, 0.5663], ["C", "2i", 0.079, 0.7151, 0.4454], ["C", "2i", 0.1696, 0.5136, 0.5932], ["C", "2i", 0.1816, 0.081, 0.4812], ["C", "2i", 0.1943, 0.1455, 0.364], ["C", "2i", 0.2223, 0.6337, 0.3521], ["C", "2i", 0.232, 0.3224, 0.7363], ["C", "2i", 0.3103, 0.4362, 0.4993], ["C", "2i", 0.3338, 0.4998, 0.3782], ["C", "2i", 0.38, 0.2404, 0.6503], ["C", "2i", 0.4194, 0.2972, 0.5319], ["P", "2i", 0.2159, 0.0392, 0.0739], ["P", "2i", 0.2771, 0.5759, 0.9475], ["O", "2i", 0.0245, 0.0328, 0.1571], ["O", "2i", 0.1375, 0.6672, 0.8769], ["O", "2i", 0.1829, 0.5388, 0.0778], ["O", "2i", 0.2286, 0.0202, 0.9424], ["O", "2i", 0.2511, 0.201, 0.0771], ["O", "2i", 0.3451, 0.8861, 0.7111], ["O", "2i", 0.3576, 0.9187, 0.1212], ["O", "2i", 0.3779, 0.7096, 0.9353], ["O", "2i", 0.4052, 0.4389, 0.8816]], "relaxed_in": "r²SCAN+rVV10", "starting_structure": "a measured one from the Crystallography Open Database"}, "ground_state": {"method": "r²SCAN+rVV10", "program": "dft", "energy_above_hull_meV_per_atom": 142, "magnetic_order": "ferromagnetic", "kind_of_order_is_decided_in_this_method": false}, "notes_on_the_results": {"notes": ["Those differ slightly, which adds to the error of any difference between the runs, and can by itself fail a check.", "One of the crystal's layers was to be taken out into vacuum, but the free layer's band gap or moments differ so much from the crystal's that its magnetic electrons may have settled in another state, so the two energies aren't compared.", "The remaining notes are on the crystal's structure and ground state.", "The magnetic order is undecided, since the lowest states are too close to rank with confidence."]}, "run_times": {"this_calculation": ["r²SCAN+rVV10 single point, 2 runs (72 atoms, spin-polarised): 33 s (3×3×3 k-mesh) and 48 s (9 k-points, cell with vacuum) on 16 vCPUs (AMD EPYC).", "r²SCAN+rVV10 single point (72 atoms, 9 k-points, spin-polarised, cell with vacuum): 3.9 min on 32 vCPUs (AMD EPYC).", "Together these used 2.4 vCPU-hours."]}}